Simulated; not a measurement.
{"property": "formation energy and charge levels of a defect in a 2D semiconductor or insulator", "host": "monolayer WSe₂ (2H) under 4% biaxial tension", "formula": "WSe2", "defect": "an adatom of Au", "symbol": "Au_ad", "series": ["Adatoms on monolayer WSe₂ under 4% biaxial tension, with what is put in changing", "Au_ad in monolayer WSe₂, with the biaxial strain changing"], "method": "Plane-wave PAW DFT in our DFT code, on a free-standing monolayer that repeats only in its plane, with no symmetry and no vibrations. r²SCAN+rVV10 made 109 rough relaxations in a cell of 48 sites at one k-point, from different sites, remade bonds, random moves and net spins, and from the lowest neutral shapes among 120 relaxations in the learned potential PET-MAD and in another. r²SCAN+rVV10 relaxed the lowest few at each charge in the main cell of 108 sites at Γ, and HSE06, which has no dispersion here, relaxed the lowest few of those, and each charge's shape at the next. r²SCAN+rVV10 also tried HSE06's lowest. rev-vdW-DF2 relaxed only r²SCAN+rVV10's lowest, or failing that HSE06's. Each of these three functionals has its own lattice, which is strained and held. Forces were brought under 0.025 eV/Å. The charges from −2 to +2 were tried. The screened hybrid is a single point on HSE06's structure. It is r²SCAN with a share of exact exchange that follows the sheet's calculated screening, from 6% at short range to 100% at long range. Spin–orbit coupling is only in the values that name it, which are single points with any moment along the normal. Each listed charge's lowest state in the main cell was tested by our DFT code's search for lower electronic states. A charged cell is corrected to a lone defect by our own form of the dielectric-slab correction (after Komsa and others, Phys. Rev. X 4, 031044), with r²SCAN+rVV10's static polarisabilities and the far atoms' potentials.", "lab_check_and_known_error": "This kind missed its lab check for levels, sites and ionisation energies, and passed it for the type of doping. The levels were measured by tunnelling in Mo and W dichalcogenides on substrates, while these sheets are free, and are themselves uncertain by 0.1 to 0.35 eV. With spin–orbit shifts added, HSE06's one-electron levels missed 21 measured depths by 0.30 eV on average (14% of the gap, against a mark of 10%), mostly by being shallower, and ordered 87% of clearly different pairs rightly. Its charge transition levels missed 12 by 0.29 eV (15%), the screened hybrid's by 0.27 (14%), and both ordered only 55% rightly. HSE06 had the measured type of doping in 24 of 26 cases, and the site, shape or spin in 10 of 14, some of them measured on thicker crystals, and two hosts' ionisation energies missed by 3% on average. Before doubtful measurements were set aside those were 25 of 29, 10 of 15 and, for three hosts, 6%. No formation energy was checked against a measurement. In r²SCAN+rVV10, and mostly in Mo and W dichalcogenides, a cell about twice as large moved formation energies and levels by 0.02 eV on average (under 1% of the mean energy or gap), though a shallow carrier's can move by 0.2. In that functional VASP repeated 49 formation energies to 0.02 eV on average (0.7% of their mean size), and 99 levels to under 0.01 eV (0.3% of the gap). In 59 cases from across this kind, a search with three times the starts found an HSE06 state that was over 0.1 eV lower (4% of a typical gap) at 10 of 195 charges, by up to 0.85 eV, though at none in a Mo or W dichalcogenide.", "definitions": "A defect counts as named while its guests stay near their sites and no other atom leaves its own by most of a bond. Other defects of the same atoms, such as swaps, weren't searched in full. Charge transition levels are thermodynamic, between the lowest shapes and spins found at each charge, and include the weakly screened energy of charging a sheet in vacuum. Of the band gaps, only the screened hybrid's and G₀W₀'s have that energy too, so a level just beyond another method's edge (a negative depth) can be inside a free sheet's gap. The screened hybrid's depths can be a few tenths of an eV too large, as its gap is mostly wider than G₀W₀'s and lacks spin–orbit coupling. A substrate or a dielectric would narrow the gap, and make donors and acceptors shallower. A carrier spreads over the cell if its mean weight on the outer half of the atoms is over 60% of that on all. A charge that is only such a carrier isn't counted, and a method that doesn't hold a charge has no value for its levels. A defect that is positive at mid-gap acts as a donor, and one that is negative as an acceptor, while a neutral one may still be a deep trap. There two charges are given where a level lies within 0.1 eV, and a neutral defect's spread carrier counts as given up. The screening length is 2π times the in-plane polarisability. One-electron levels are Kohn–Sham eigenvalues above that method's valence band, aligned by the far atoms with no charge correction. They're among the ten bands on either side of the last filled one, less those that spread over the cell. Without spin or spin–orbit coupling each holds two electrons. HSE06's solid reservoirs have r²SCAN+rVV10's cells, which are scaled to its own minimum unless they hold layers, chains or molecules. In a limit that is rich in one of the host's elements, the monolayer sets the other's, and no further compound is considered. A method in which the monolayer is unstable against its elements has no such limits. Heights count from the bent sheet, and nearest atoms are in Å from the defect's middle, with z along the normal. Moments are Hirshfeld's. A small v is a vacancy.", "notes": ["Au_ad(+1) is counted, in r²SCAN+rVV10 and the runs that start from it, with another shape. There: One Au lies 1.85 Å beyond the sheet's outer plane of atoms, in a hollow, with 3 Se at 2.69 (×2) and 2.75 Å.", "Au_ad(0) ended with another shape in rev-vdW-DF2 than it started with.", "At the charge +2, r²SCAN+rVV10 didn't hold a further hole at the defect.", "At the charge -2, r²SCAN+rVV10 didn't hold a further electron at the defect.", "In the screened hybrid the charge -1 is stable over less than 0.15 eV, which is within the method's error."], "host_values": {"lattice_constants_Å": {"HSE06": [3.419], "r²SCAN+rVV10": [3.431], "rev-vdW-DF2": [3.437]}, "bonds_in_HSE06_Å": {"W–Se": [2.55]}, "band_gap_eV": {"HSE06": 1.49, "screened hybrid": 1.95, "r²SCAN+rVV10": 1.12, "rev-vdW-DF2": 1.09, "r²SCAN+rVV10 with spin–orbit coupling": 0.96}, "valence_band_from_the_vacuum_eV": {"HSE06": -5.59, "screened hybrid": -5.85, "r²SCAN+rVV10": -5.4, "rev-vdW-DF2": -5.42, "r²SCAN+rVV10 with spin–orbit coupling": -5.26}, "static_screening_length_in_r²SCAN+rVV10_Å": 47.7, "formation_energy_eV_per_formula_unit": {"HSE06": -1.8, "r²SCAN+rVV10": -1.48, "rev-vdW-DF2": -1.35}}, "formation_energy_when_neutral_eV": {"from fcc Au": {"HSE06": 2.48, "r²SCAN+rVV10": 2.84, "rev-vdW-DF2": 2.48}}, "energy_released_as_the_free_neutral_atom_joins_the_sheet_eV": {"HSE06": 0.44, "r²SCAN+rVV10": 0.98, "rev-vdW-DF2": 0.89}, "charge_with_the_Fermi_level_at_mid_gap": {"HSE06": "0", "screened hybrid": "0", "r²SCAN+rVV10": "0", "rev-vdW-DF2": "0"}, "charges_stable_within_the_gap": {"HSE06": [1, 0], "screened hybrid": [1, 0, -1]}, "charge_transition_levels": [{"transition": "(+1/0)", "caution": "Some of these results are doubtful; see the notes after them.", "from_the_vacuum_eV": {"HSE06": -5.27, "screened hybrid": -5.35, "r²SCAN+rVV10": -5.34, "rev-vdW-DF2": -5.4, "r²SCAN+rVV10 with spin–orbit coupling": -5.32}, "above_the_valence_band_eV": {"HSE06": 0.32, "screened hybrid": 0.5, "r²SCAN+rVV10": 0.07, "rev-vdW-DF2": 0.02, "r²SCAN+rVV10 with spin–orbit coupling": -0.05}, "below_the_conduction_band_eV": {"HSE06": 1.17, "screened hybrid": 1.45, "r²SCAN+rVV10": 1.05, "rev-vdW-DF2": 1.07, "r²SCAN+rVV10 with spin–orbit coupling": 1.02}, "notes_on_the_results": {"caution": ["At the charge +1, r²SCAN+rVV10 has another shape or spin than HSE06, and rev-vdW-DF2 starts from that."]}}, {"transition": "(0/-1)", "from_the_vacuum_eV": {"HSE06": -3.86, "screened hybrid": -3.96, "r²SCAN+rVV10": -4.06, "rev-vdW-DF2": -4.26, "r²SCAN+rVV10 with spin–orbit coupling": -4.07}, "above_the_valence_band_eV": {"HSE06": 1.73, "screened hybrid": 1.89, "r²SCAN+rVV10": 1.35, "rev-vdW-DF2": 1.16, "r²SCAN+rVV10 with spin–orbit coupling": 1.19}, "below_the_conduction_band_eV": {"HSE06": -0.25, "screened hybrid": 0.07, "r²SCAN+rVV10": -0.23, "rev-vdW-DF2": -0.07, "r²SCAN+rVV10 with spin–orbit coupling": -0.23}}], "agreement_of_the_methods": "HSE06, r²SCAN+rVV10 and rev-vdW-DF2 agree on the sign of the formation energy from the elements, and span 0.36 eV, or 13% of the largest. HSE06, screened hybrid, r²SCAN+rVV10 and rev-vdW-DF2 agree on its charge at mid-gap. From the vacuum, the 4 functionals' (+1/0) levels span 0.13 eV, or 9% of HSE06's gap. From the vacuum, the 4 functionals' (0/-1) levels span 0.40 eV, or 27% of HSE06's gap.", "states": [{"charge": 1, "method": "HSE06", "net_spin_μB": 0, "structure": "One Au lies 2.26 Å beyond the sheet's outer plane of atoms, in line with a site of Se along the normal, with 1 Se at 2.38 Å.", "Bader_charges_e": ["Au +0.19"], "one_electron_levels_in_the_gap_eV": {"HSE06": ["0.80: empty, 58% on Au, 24% on Se, 18% on W"], "r²SCAN+rVV10 with spin–orbit coupling": ["0.33 (×2): empty"]}, "charge_correction_eV": 0.81, "nearest_atoms": ["Au 0.00 0.00 3.88", "Se 0.00 0.00 1.50", "Se -1.72 2.98 1.63", "Se 1.72 2.98 1.63", "Se -3.44 0.00 1.63", "Se 3.45 0.00 1.63", "Se -1.72 -2.99 1.63", "Se 1.72 -2.99 1.63"], "next_states_found": [{"higher_by_eV": {"HSE06": 0.03}, "net_spin_μB": 0, "structure": "One Au lies 1.90 Å beyond the sheet's outer plane of atoms, in a hollow, with 3 Se at 2.72 (×2) and 2.78 Å."}, {"higher_by_eV": {"HSE06": 0.03}, "net_spin_μB": 0, "structure": "One Au lies 1.92 Å beyond the sheet's outer plane of atoms, bridging two atoms, with 3 Se at 2.63, 2.66 and 3.03 Å."}]}, {"charge": 0, "method": "HSE06", "net_spin_μB": 1, "structure": "One Au lies 2.39 Å beyond the sheet's outer plane of atoms, leaning from its nearest atom, with 1 Se at 2.56 Å.", "largest_moments_μB": ["Au 0.66", "W 0.10", "Se 0.08"], "Bader_charges_e": ["Au -0.12"], "one_electron_levels_in_the_gap_eV": {"HSE06": ["0.61: up, filled, 57% on Au, 23% on Se, 20% on W"], "r²SCAN+rVV10 with spin–orbit coupling": ["0.28: filled"]}, "nearest_atoms": ["Au 0.00 0.00 4.01", "Se -0.75 0.43 1.60", "Se 2.65 0.44 1.62", "Se 0.94 -2.52 1.62", "Se 0.94 3.41 1.62", "Se -2.48 -2.52 1.62", "W 0.95 1.43 0.00", "W -0.77 -1.55 0.00"], "next_states_found": [{"higher_by_eV": {"HSE06": 0.0}, "net_spin_μB": 1, "structure": "One Au lies 2.47 Å beyond the sheet's outer plane of atoms, leaning from its nearest atom, with 1 Se at 2.54 Å."}, {"higher_by_eV": {"HSE06": 0.01}, "net_spin_μB": 1, "structure": "One Au lies 2.17 Å beyond the sheet's outer plane of atoms, in a hollow, with 3 Se at 2.91 and 2.94 (×2) Å."}]}, {"charge": -1, "method": "HSE06", "net_spin_μB": 0, "structure": "One Au lies 2.24 Å beyond the sheet's outer plane of atoms, in a hollow, with 3 Se at 2.95 Å.", "Bader_charges_e": ["Au -0.42"], "one_electron_levels_in_the_gap_eV": {"HSE06": ["1.27: filled, 49% on Au, 26% on W, 25% on Se"], "r²SCAN+rVV10 with spin–orbit coupling": ["0.84 (×2): filled"]}, "charge_correction_eV": 0.81, "nearest_atoms": ["Au 0.00 0.00 3.87", "Se 1.68 0.98 1.67", "Se -0.01 -1.96 1.67", "Se -1.70 0.98 1.67", "W 1.69 -0.98 0.03", "W -0.01 1.96 0.03", "W -1.71 -0.98 0.03"], "next_states_found": [{"higher_by_eV": {"HSE06": 0.14}, "net_spin_μB": 0, "structure": "One Au lies 2.32 Å beyond the sheet's outer plane of atoms, in line with a site of W along the normal, with 3 Se at 3.00 Å."}]}], "lowest_neutral_shapes_of_the_search": [{"method": "r²SCAN+rVV10, roughly, in the small cell", "above_the_lowest_eV": 0.0, "net_spin_μB": 1, "structure": "One Au lies 2.19 Å beyond the sheet's outer plane of atoms, leaning from its nearest atom, with 1 Se at 2.52 Å."}, {"method": "r²SCAN+rVV10, roughly, in the small cell", "above_the_lowest_eV": 0.0, "net_spin_μB": 1, "structure": "One Au lies 2.06 Å beyond the sheet's outer plane of atoms, with 3 Se at 2.65, 2.95 and 3.00 Å."}, {"method": "r²SCAN+rVV10, roughly, in the small cell", "above_the_lowest_eV": 0.02, "net_spin_μB": 1, "structure": "One Au lies 2.38 Å beyond the sheet's outer plane of atoms, leaning from its nearest atom, with 1 Se at 2.46 Å."}, {"method": "r²SCAN+rVV10, roughly, in the small cell", "above_the_lowest_eV": 0.1, "net_spin_μB": 1, "structure": "One Au lies 2.02 Å beyond the sheet's outer plane of atoms, in line with a site of W along the normal, with 3 Se at 2.81 (×2) and 2.86 Å."}], "run_times": ["r²SCAN+rVV10 single point in our DFT code (48 atoms): 34 s on 4 vCPUs (Intel Xeon).", "r²SCAN+rVV10 rough relaxations of the search, up to eight in turn, in our DFT code, 21 runs (49 atoms): 51 to 17,290 s each on 4 vCPUs (AMD EPYC, Intel Xeon).", "relaxations with a learned potential, and not DFT (49 atoms): 11 s on one shared H100.", "relaxations with the learned potential PET-MAD, and not DFT (49 atoms): 108 s on 16 vCPUs (AMD EPYC).", "r²SCAN+rVV10 single point in our DFT code, 5 runs (108 to 109 atoms): 76 to 202 s each on 16 vCPUs (AMD EPYC 9755, Intel Xeon, Intel Xeon 6975P-C, Intel Xeon Platinum 8488C).", "r²SCAN+rVV10 relaxation in our DFT code, 11 runs (109 atoms): 73 to 868 s each on 16 vCPUs (AMD EPYC, Intel Xeon, Intel Xeon 6975P-C, Intel Xeon Platinum 8488C).", "HSE06 single point in our DFT code (108 atoms): 291 s on 16 vCPUs (AMD EPYC 9755).", "HSE06 relaxation in our DFT code, 11 runs (109 atoms): 13 to 52 s each on one H100.", "HSE06 search for a lower electronic state in our DFT code, 5 runs (109 atoms): 38 to 58 s each on one H100.", "r²SCAN+rVV10 search for a lower electronic state in our DFT code, 4 runs (109 atoms): 558 to 793 s each on 16 vCPUs (AMD EPYC 9755, Intel Xeon 6975P-C, Intel Xeon Platinum 8488C).", "screened hybrid single point in our DFT code (108 atoms): 25 s on one H100.", "screened hybrid single point with a search for a lower electronic state in our DFT code, 3 runs (109 atoms): 51 to 113 s each on one H100.", "rev-vdW-DF2 single point in our DFT code (108 atoms): 64 s on 16 vCPUs (Intel Xeon).", "rev-vdW-DF2 relaxation with a search for a lower electronic state in our DFT code, 3 runs (109 atoms): 96 to 510 s each on 16 vCPUs (Intel Xeon 6975P-C, Intel Xeon Platinum 8488C).", "r²SCAN+rVV10 spin–orbit single point in our DFT code (108 atoms): 15 s on one H100.", "r²SCAN+rVV10 spin–orbit single point with a search for a lower electronic state in our DFT code, 3 runs (109 atoms): 32 to 45 s each on one H100."]}